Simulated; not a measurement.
{"fragment": "Ru(dmbd)(CO)3", "formula": "RuC9H10O3", "covered_by": "dmbd*, 2 in the cell, or 1.2 a nm²", "abbreviations": {"dmbd": "2,3-dimethylbutadiene, C6H10"}, "face": "RuAl(100)", "about": "Part of a network of reactions for the thermal atomic layer deposition of RuAl on itself. The slab was cut from the crystal at rev-vdW-DF2's lattice (a = 2.993 Å), and is 8.8 Å thick, with its lowest 57% of atoms held and Al outermost. In rev-vdW-DF2 it had the lowest surface energy of 8 endings of 5 low-index faces that aren't polar, each in its smallest cell, at chemical potentials midway between those of the film's equilibria with its two neighbouring solids. In rev-vdW-DF2's tests of this slab with Cl, CO and an adatom, a finer k-mesh than the energies' moved an energy of adsorption by up to 0.02 eV (0.9%), a wider cell (where the site was the same) by 0.02 eV (0.9%), and more held layers by 0.02 eV (1.2%), where the percentages are of those energies' mean size.", "method": "Plane-wave PAW DFT in our DFT code. rev-vdW-DF2 made the structures and vibrations, from starts that learned potentials proposed, and r²SCAN+rVV10, optB88-vdW and RPBE are single points on those structures. optB88-vdW is close kin to rev-vdW-DF2, so their agreement shows little. RPBE has no dispersion, so it binds large fragments too weakly, to the slab and to each other. A star marks what is adsorbed. Energies are electronic, with no zero-point energy unless they say so. PET-MAD ran with D3 dispersion. The slab is Al72Ru54, with its lowest 72 atoms held, in a cell of 1.61 nm² by 30 Å, with a dipole correction. Its k-mesh is 2×2 shifted for structures and 3×3 for energies, which are extrapolated from a Gaussian smearing of 0.2 eV. Each energy had a search for lower electronic states. rev-vdW-DF2's also tested for a magnet, and the other methods have spin only where it found one. In a bond or a structure the slab's atoms are marked (s) and the layer's (l), and z is from the slab's highest atom under the layer alone. Atoms count as bonded within 1.22 times the sum of their covalent radii plus 0.1 Å, and hollows of different stacking aren't told apart. Wavenumbers are with the slab held still, so by the reduced mass the stretch of a bond to one of its atoms is too low, by up to about half where that atom is much the lighter. The layer is held still too, so the stretch of a heavy atom's bond to one of its light atoms can be several times too low. The layer's copies are spectators, and whatever the equation names is added to them. Every structure has that same count, which stay whole on the slab but are arranged anew, and its energy is taken against the layer alone, as its own search arranged it, which needn't be the lowest way. What is added can squeeze the spectators into the rest of a small cell, which can cost more than on a wide face at this coverage. Only a metal atom that is added, bare or in a complex, may bond to spectators, and not if one of its ligands is their like. Any other bond to one counts as another species, and so as another step. Whether such a layer would form, or last at a process's temperature, isn't tested here.", "the_layer_alone_in_rev-vdW-DF2": {"copies_by_their_bonds": {"C to 1 Al (×2)": 2}}, "known_errors": ["Against 9 binding energies of H, O and small molecules on Ru, Rh and Ir, derived from measurements, the mean absolute error was 0.33 eV (29% of the mean size) in rev-vdW-DF2, 0.49 (43%) in r²SCAN+rVV10, 0.33 (29%) in optB88-vdW and 0.29 (25%) in RPBE. In rev-vdW-DF2, all of them were too strong. RPBE's error is mostly that of NH₃ and two alkanes, which it binds too weakly or not at all. In rev-vdW-DF2, 7 differences between them of over 0.2 eV (0.61 on average) were 25% off, and 100% had the right sign. So rev-vdW-DF2 missed our pass mark (0.2 eV and 25%, with differences under 50% off and 85% right in sign). Trends between faces are barely tested. No measured case had a halogen, a precursor or a large ligand, or was on Mo or a compound.", "In all 26 whole reactions that were checked against tabulated enthalpies (of metal halides, carbonyls and RuO₄), all four methods put the way from the gaseous precursor to the film too far uphill, by a mean 1.6 to 1.9 eV a molecule (47% to 57% of the mean size). Their spread doesn't show this error, and how it's shared among the steps is unknown.", "That check is of clean faces. Among spectators only two values were checked, water's binding among O on Ru and CO's barrier to burning among O on Rh (with 0.44 of a layer, against the measured 0.5), and the mean absolute error was 0.18 eV (20% of the mean size) in rev-vdW-DF2, 0.33 (37%) in r²SCAN+rVV10, 0.18 (21%) in optB88-vdW and 0.27 (30%) in RPBE. These are too few for a pass.", "A lower arrangement may exist. A fragment that is no step's reactant has seldom had such a start.", "Of 161 random states and tops on covered faces, a search twice as long from another seed found one lower by over 0.1 eV for 29 (18%), by 1.12 eV at most, and only a higher one for 25. It found one for 1 of the 2 that had none.", "In 14 random cases with no spin in the narrower cells, VASP's r²SCAN+rVV10 gave the saddles' heights over their two ends within 0.008 eV of this program's on average (1.0% of their mean size), and 0.04 eV at worst."], "search": "The learned potential PET-MAD relaxed 56 starts, and then 32 changes to the lowest. The starts brought the free molecule down onto the layer or into a hole in it, or took its poses from the clean face, so a lower form may lie behind a barrier. One more had DFT's state on the clean face, held while the spectators settled. Another learned potential relaxed the lowest again. DFT relaxed 7 of the proposed structures. The given state is from one that was taken from the path of a step.", "reaction": "Ru(dmbd)(CO)3(g) → Ru(dmbd)(CO)3*", "its_energy_eV": {"covered": {"rev-vdW-DF2": -1.29, "r²SCAN+rVV10": -1.32, "optB88-vdW": -1.59, "RPBE": 0.23, "range": "1.82 eV, 164% of their mean size (0.30 eV without RPBE)", "signs": "differ, but only by RPBE's"}, "clean": {"rev-vdW-DF2": -1.4, "r²SCAN+rVV10": -1.39, "optB88-vdW": -1.59, "RPBE": 0.14}}, "rise_from_the_clean_face_eV": {"rev-vdW-DF2": 0.1, "r²SCAN+rVV10": 0.07, "optB88-vdW": 0.0, "RPBE": 0.09, "range": "0.10 eV, of values near zero (0.10 eV without RPBE)", "signs": "too near zero to tell"}, "in_rev-vdW-DF2": {"bonded": "Ru to 1 Al; O to 1 Al (×2)", "bonded_on_the_clean_face": "Ru to 1 Al; C to 1 Al; O to 1 Al (×2)", "bonds_to_the_slab_Å": {"Ru1–Al(s)": [2.82], "O21–Al(s)": [1.94], "O23–Al(s)": [1.94]}, "own_bonds_Å": {"Ru1–C2": 2.24, "Ru1–C5": 2.29, "C2–C5": 1.42, "C5–C6": 1.52, "C5–C10": 1.5, "C10–C11": 1.34, "C10–C14": 1.51, "Ru1–C18": 1.91, "C18–O19": 1.16, "Ru1–C20": 1.84, "C20–O21": 1.23, "Ru1–C22": 1.85, "C22–O23": 1.22}, "bader_charge_e": -1.59, "bader_charges_e": {"Ru1": 0.47, "C2": -0.14, "C5": -0.08, "C6": 0.04, "C10": -0.0, "C11": -0.06, "C14": 0.03, "C18": 0.86, "O19": -1.14, "C20": 0.52, "O21": -1.35, "C22": 0.55, "O23": -1.34}, "work_function_eV": {"the_layer_alone": 3.51, "with_it": 3.98}, "to_the_nearest_spectators_Å": ["H3–H(l) 1.97", "O21–H(l) 2.25"], "structure_Å": "Ru1 0.00 0.00 2.85; C2 1.46 -1.24 4.01; H3 1.36 -2.29 3.70; H4 2.47 -0.83 3.93; C5 0.56 -0.70 4.96; C6 1.04 0.44 5.84; H7 0.23 1.14 6.11; H8 1.45 0.03 6.78; H9 1.83 1.01 5.34; C10 -0.51 -1.57 5.54; C11 -0.38 -2.90 5.63; H12 -1.17 -3.52 6.06; H13 0.52 -3.42 5.28; C14 -1.74 -0.89 6.09; H15 -2.42 -1.63 6.54; H16 -1.49 -0.15 6.87; H17 -2.29 -0.35 5.30; C18 -1.13 1.36 3.58; O19 -1.70 2.24 4.06; C20 1.26 1.18 2.22; O21 2.00 2.04 1.75; C22 -1.15 -1.34 2.28; O23 -1.95 -2.13 1.80; Al(s) 0.07 -0.09 0.04; Al(s) 2.21 2.07 -0.18; Al(s) -2.06 -2.21 -0.14; H(l) 1.13 -3.56 2.21; H(l) 4.09 2.61 2.33"}, "notes": ["Ru(dmbd)(CO)3* is bound differently on the clean face (Ru to 1 Al; C to 1 Al; O to 1 Al (×2)), so the two faces' values are of unlike states."], "run_times": ["a search for a fragment's layers with the learned potential PET-MAD (270 atoms): 7,916 s on 16 vCPUs (AMD EPYC).", "anneals by molecular dynamics, and relaxations with a learned potential, and not DFT (158 atoms): 130 s on one shared H100.", "relaxations with a learned potential, and not DFT, 2 runs (158 to 181 atoms): 2 to 3 s each on one shared H100.", "rev-vdW-DF2 relaxation of a slab in our DFT code, 11 runs (158 to 181 atoms): 153 to 4,814 s each on 16 vCPUs (AMD EPYC, Intel Xeon).", "rev-vdW-DF2 single point on a slab in our DFT code, with a search for lower electronic states, 4 runs (158 to 181 atoms): 115 to 691 s each on 16 vCPUs (AMD EPYC, Intel Xeon).", "a search for a fragment's poses with the learned potential PET-MAD (149 atoms): 1,416 s on 16 vCPUs (AMD EPYC).", "a search for a fragment's poses among spectators with the learned potential PET-MAD (181 atoms): 1,184 s on 16 vCPUs (AMD EPYC).", "a search for spectators' places around a held fragment with the learned potential PET-MAD (181 atoms): 275 s on 16 vCPUs (AMD EPYC).", "r²SCAN+rVV10 single point on a slab in our DFT code, with a search for lower electronic states, 2 runs (158 to 181 atoms): 334 to 341 s each on 16 vCPUs (AMD EPYC, Intel Xeon).", "optB88-vdW single point on a slab in our DFT code, with a search for lower electronic states, 2 runs (158 to 181 atoms): 113 to 121 s each on 16 vCPUs (AMD EPYC).", "RPBE single point on a slab in our DFT code, with a search for lower electronic states, 2 runs (158 to 181 atoms): 83 to 91 s each on 16 vCPUs (AMD EPYC).", "rev-vdW-DF2 force constants of an adsorbate by finite differences in our DFT code, 4 runs (181 atoms): 977 to 2,617 s each on 16 vCPUs (AMD EPYC, Intel Xeon)."]}